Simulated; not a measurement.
{"formula": "YbAs", "space_group": "Fm-3m", "property": "a calculation that gave no result", "of": "relaxed structure and ground state", "method": {"name": "MS2", "program": "VASP 6.6.1", "in_general": "The crystal is relaxed with density functional theory in VASP, a plane-wave PAW code, using MS2, a meta-GGA functional, with spin. DFT starts from a learned potential's guess (PET-MAD or PET-OMat) where that lies near the starting structure, and from the starting structure too where the guess goes far. A few collinear magnetic orders are tried wherever a moment survives, and the relaxation keeps the starting symmetry unless such an order lowers it. All this is at 0 K, for perfectly ordered crystals, without zero-point energy, spin–orbit coupling, a Hubbard U or long-range dispersion forces. VASP gives the energies, forces and stresses, and our own optimiser moves the atoms and the cell, with the stress corrected for the finite cutoff. In our tests, runs on one structure settled in states up to 0.17 eV per atom apart, and volumes were up to 8% too small."}, "notes": ["Its times may leave out other runs that it had begun."], "structure": {"relaxed_in": null, "starting_structure": "a measured one from the Crystallography Open Database", "before_relaxation": {"space_group": "Fm-3m", "cell": {"a": 5.698}, "sites": [["Yb", "4a", 0, 0, 0], ["As", "4b", 0.5, 0.5, 0.5]]}}, "notes_on_the_results": {"notes": ["The electrons settled in another state when the bands were calculated."]}, "run_times": {"this_calculation": ["VASP, MS2 single point, 7 runs (light settings): from 51 s (2 atoms, 1,024 k-points) to 3.4 h (8 atoms, 256 k-points, spin-polarised) on 4 vCPUs, summing to 4.8 h.", "The learned potential PET-OMat, finite-difference Hessian to precondition DFT's relaxation, 7 runs: from 5 s (4 atoms) to 14 s (2 atoms) on 4 vCPUs, summing to 69 s.", "VASP, MS2 relaxation, 3 runs (2 atoms): from 3.5 min (1,024 k-points, 3 steps) to 30 min (1,024 k-points, spin-polarised, 5 steps) on 4 vCPUs (Intel Xeon), summing to 41 min.", "VASP, MS2 relaxation, 5 runs (spin-polarised): from 11 min (4 atoms, 216 k-points, 3 steps) to 2.0 h (4 atoms, 1,210 k-points, 9 steps) on 16 vCPUs, summing to 3.4 h.", "VASP, MS2 single point with band energies, 2 runs (4 atoms, 1,210 k-points, bands at 138 k-points, spin-polarised): 11 to 19 min each on 16 vCPUs (AMD EPYC).", "Together these used 84 vCPU-hours."]}}